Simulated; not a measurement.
{"material": "amorphous SiO₂/largely crystalline HfO₂ with an oxide layer of 75% P and 25% Ge", "family": "dipole layers between amorphous silica and largely crystalline hafnia", "design": {"dopant": "P", "codopant": "Ge", "share": 25}, "added_cations_1e14_per_cm2": {"Ge": 1.81, "P": 5.44}, "method": "Learned potentials made this structure. NEP89 quenched the two films, and PET-MAD relaxed them, and then, with every mass set to 25 u, melted the middle of the stack at 5000 K, held it at 3200 K for 4.5 ps, cooled it to 1400 K in 9 ps and then to 100 K, and relaxed it. r²SCAN at 500 eV (PAW, Γ point, dipole correction) then relaxed it for up to 12 steps, towards 0.12 eV/Å. Atoms tagged 0 stayed where the potentials put them, and those tagged 2 moved as one body. The undoped stacks' and crystalline oxides' values were calculated beforehand in the DFT code, with the same PAW files. A threshold shift is the vacuum step of a blank, which is the same stack with a layer of HfO₂, less this stack's. In trials with P alone, no chain of bonds joined the silica to the hafnia in 3 of 16 cells. The shift of such a cell is that of two separate faces with the oxide between them, and not of a bonded gate stack.", "check_against_measurements": "This method missed its check: for six elements, differences between mean shifts were 0.32 V off, where 0.25 was allowed and predicting no change gives 0.44. That supports a large change's direction, and not its size. The other quantities are unchecked. No measured shift was compared for Ge. No measured shift was compared for P.", "limits": "There is no silicon channel, gate metal or fixed charge, and the layer was put at the interface by hand. The potentials have no explicit long-range electrostatics. PET-MAD's energies favour large dipoles more than r²SCAN's do, so it probably exaggerates differences between layers. The slab's free faces can set its gap. The melt's height is fixed by an assumed volume for each oxide, which the added thickness mostly repeats.", "note": "This is one small glass. Its step scatters from glass to glass by 0.6 to 1.2 V, depending on the layer, so only the mean of many is a prediction. A state's shares are as the DFT code divides it among the atoms, and another division would give other shares.", "zero_of_the_shifts": "The blank only adds HfO₂ to HfO₂, which should shift nothing, yet its vacuum step lies 0.26 ± 0.05 V from that of the stack with no layer, for an unknown cause. So the zero of these shifts is unsure by about that much, and those from the blank were mostly more negative than the measured ones. This layer's mean shift is negative from the blank and positive from the stack with no layer, so the calculation doesn't show which way it moves a threshold.", "threshold_shift_of_all_cells_V": {"mean": -0.185, "standard_error": 0.107, "cells": 119, "mean_from_the_stack_with_no_layer": 0.08}, "left_out_of_the_mean_because": "the gap was under 0.2 eV", "r2SCAN": {"vacuum_step_hafnia_less_silica_eV": -1.662, "slab_gap_eV": 0.015, "highest_filled_state_shares": {"O": 0.69, "Si": 0.01, "Hf": 0.0, "P": 0.02, "Ge": 0.28}, "lowest_empty_state_shares": {"O": 0.95, "Si": 0.0, "Hf": 0.03, "P": 0.01, "Ge": 0.01}, "threshold_shift_V": -0.724, "largest_force_left_eV_per_angstrom": 0.921, "dopants": {"Ge": {"effective_coordination_number": 3.79, "oxygen_bond_angstrom": 1.856, "share_of_its_oxygens_on_Si": 0.5, "share_of_its_oxygens_on_Hf": 0.0}, "P": {"effective_coordination_number": 3.81, "oxygen_bond_angstrom": 1.537, "share_of_its_oxygens_on_Si": 0.23, "share_of_its_oxygens_on_Hf": 0.36}}, "Si_O_Si_bridges": 44, "oxygens_on_one_Si": 8, "O_O_bonds": 0}, "structure_from_the_learned_potentials": {"cell_angstrom": [10.5, 10.5, 30.0], "elements": "O Si Si Si O O O Si O O O Si Si O Si O Si Si Si O Si O O Si O O O Si Si O O O O O Si O O Si O O Si O O O O Si O O Si O O O O Si O Si O O O Si Si O O Si O O O O O O O O Hf O O Hf O O O O Hf O O Hf Hf O Hf O O O Hf O Hf O O O O O Hf O Hf O O O Hf O O Hf O O Hf Hf O O Hf O O O O Hf Hf O O O O Hf O Hf O O Hf O O O Hf O O O Hf O Hf O O Hf O P O O P O O O O O O O P O P P Ge P Ge O O O O O O O O", "tags": "111000111110010001101110010110011100010110000011001010110000011100100001212122111212211222111112212121112212111121222211221111222212112222221121111111111111111111111111111", "positions_angstrom": [[1.413, 7.236, 12.574], [2.301, 5.985, 12.054], [6.609, 6.992, 9.121], [1.159, 3.825, 5.95], [6.919, 7.622, 5.966], [6.469, 1.469, 6.187], [6.941, 5.496, 9.764], [6.029, 4.247, 10.411], [8.912, 0.403, 14.818], [7.816, 0.877, 11.266], [3.642, 1.172, 10.632], [8.874, 3.632, 6.275], [10.361, 4.846, 8.45], [4.292, 0.416, 15.269], [3.841, 4.795, 5.754], [1.033, 4.197, 7.536], [7.846, 0.888, 6.864], [7.06, 1.222, 9.867], [4.304, 10.333, 10.035], [4.77, 3.497, 5.355], [4.99, 5.532, 13.085], [9.947, 0.975, 10.037], [2.841, 0.403, 12.988], [8.081, 8.376, 6.849], [1.217, 0.791, 8.187], [5.794, 4.6, 11.993], [1.856, 8.238, 7.367], [2.537, 7.26, 15.602], [0.536, 10.476, 9.409], [8.982, 2.022, 6.569], [10.392, 9.069, 8.819], [3.387, 5.245, 13.021], [4.062, 9.194, 11.167], [5.804, 7.74, 10.265], [2.26, 1.358, 7.084], [3.602, 4.779, 7.353], [3.718, 9.927, 8.577], [9.35, 1.269, 11.531], [2.317, 4.683, 5.161], [6.774, 2.827, 10.101], [0.471, 3.505, 11.239], [7.567, 8.204, 8.409], [1.594, 2.268, 5.935], [10.159, 4.002, 5.324], [4.715, 6.122, 5.432], [6.066, 3.047, 6.238], [3.279, 6.673, 10.894], [5.819, 0.231, 9.824], [0.318, 7.854, 7.843], [0.245, 6.421, 8.616], [1.546, 10.231, 10.658], [8.157, 9.908, 6.308], [1.558, 2.317, 11.41], [4.162, 3.597, 8.295], [9.64, 2.828, 11.912], [4.537, 7.665, 11.269], [7.372, 3.883, 5.713], [3.384, 2.216, 7.896], [7.768, 0.681, 8.45], [3.17, 9.232, 7.201], [5.41, 7.195, 6.442], [1.193, 4.858, 11.709], [4.476, 4.092, 9.805], [2.333, 0.898, 11.551], [5.585, 6.609, 7.957], [2.811, 0.039, 6.307], [10.388, 3.982, 9.789], [9.612, 7.793, 6.722], [8.996, 4.578, 7.598], [4.389, 8.449, 6.51], [5.712, 3.369, 7.81], [5.141, 7.108, 12.666], [4.223, 0.071, 24.41], [1.815, 7.074, 19.409], [5.696, 0.072, 23.025], [3.331, 0.09, 20.778], [2.931, 8.829, 24.782], [8.216, 7.07, 22.831], [7.158, 3.629, 19.166], [7.028, 8.81, 21.165], [0.485, 2.019, 19.581], [8.219, 3.571, 22.832], [10.176, 0.139, 19.487], [4.224, 3.572, 24.413], [6.808, 5.324, 23.317], [4.359, 8.792, 20.934], [0.706, 5.247, 19.347], [5.691, 7.073, 23.023], [0.124, 1.821, 24.833], [0.124, 8.823, 24.836], [5.89, 1.879, 19.403], [9.616, 5.517, 20.677], [8.448, 3.672, 20.659], [7.052, 1.83, 21.14], [1.842, 5.275, 21.194], [2.97, 0.073, 22.824], [5.371, 8.82, 24.838], [1.785, 8.976, 21.175], [9.476, 3.571, 24.413], [4.631, 7.115, 19.088], [1.557, 5.326, 23.311], [1.819, 1.708, 21.125], [9.878, 3.615, 19.159], [1.911, 3.58, 19.296], [1.561, 1.824, 23.31], [0.44, 7.075, 23.02], [7.129, 7.089, 19.111], [6.811, 1.822, 23.318], [4.678, 3.538, 19.137], [9.509, 1.932, 21.012], [5.784, 8.85, 19.316], [8.261, 7.043, 20.711], [5.696, 3.573, 23.026], [7.055, 5.332, 21.163], [1.56, 8.824, 23.308], [0.445, 0.074, 23.019], [0.122, 5.323, 24.836], [5.369, 5.323, 24.839], [9.549, 8.619, 20.76], [3.322, 3.598, 20.7], [9.473, 7.072, 24.413], [8.222, 0.066, 22.832], [4.406, 5.334, 20.841], [2.189, 10.219, 18.935], [5.877, 1.441, 17.17], [8.491, 0.083, 20.685], [2.968, 3.574, 22.829], [9.478, 0.07, 24.412], [8.182, 5.324, 24.786], [8.184, 1.824, 24.788], [0.572, 8.809, 19.519], [2.928, 5.328, 24.782], [7.256, 0.028, 19.183], [5.473, 5.302, 14.618], [6.809, 8.822, 23.316], [2.964, 7.082, 22.827], [0.443, 3.574, 23.02], [2.932, 1.825, 24.781], [4.22, 7.074, 24.411], [5.372, 1.822, 24.839], [3.313, 7.048, 20.695], [3.539, 1.223, 17.471], [8.182, 8.822, 24.789], [5.787, 5.319, 19.201], [1.639, 6.009, 15.004], [2.165, 0.509, 17.57], [4.813, 0.143, 19.456], [2.148, 10.003, 16.459], [10.103, 10.409, 14.143], [0.956, 0.504, 14.616], [10.125, 6.964, 18.463], [10.108, 9.039, 17.327], [0.869, 4.97, 17.178], [4.369, 1.881, 21.022], [5.053, 9.53, 17.264], [1.546, 7.617, 16.878], [4.834, 0.44, 16.748], [3.925, 6.632, 16.09], [10.471, 7.615, 17.082], [0.432, 5.286, 15.759], [2.642, 10.253, 14.647], [5.472, 6.228, 15.945], [10.17, 7.569, 12.781], [2.794, 8.479, 14.576], [9.928, 6.664, 15.976], [1.067, 1.52, 17.625], [6.371, 7.372, 15.81], [10.067, 0.248, 12.555], [10.253, 4.348, 14.882], [5.7, 5.288, 17.132], [10.352, 8.854, 14.084]]}, "structure_after_r2SCAN": {"cell_angstrom": [10.5, 10.5, 30.0], "elements": "O Si Si Si O O O Si O O O Si Si O Si O Si Si Si O Si O O Si O O O Si Si O O O O O Si O O Si O O Si O O O O Si O O Si O O O O Si O Si O O O Si Si O O Si O O O O O O O O Hf O O Hf O O O O Hf O O Hf Hf O Hf O O O Hf O Hf O O O O O Hf O Hf O O O Hf O O Hf O O Hf Hf O O Hf O O O O Hf Hf O O O O Hf O Hf O O Hf O O O Hf O O O Hf O Hf O O Hf O P O O P O O O O O O O P O P P Ge P Ge O O O O O O O O", "tags": "111000111110010001101110010110011100010110000011001010110000011100100001212122111212211222111112212121112212111121222211221111222212112222221121111111111111111111111111111", "positions_angstrom": [[1.446, 7.373, 12.377], [2.259, 6.043, 11.912], [6.601, 7.013, 9.114], [1.159, 3.825, 5.95], [6.919, 7.622, 5.966], [6.469, 1.469, 6.187], [6.918, 5.537, 9.807], [5.999, 4.292, 10.429], [8.682, 0.271, 14.699], [7.749, 0.895, 11.218], [3.586, 1.208, 10.626], [8.874, 3.632, 6.275], [10.361, 4.846, 8.45], [4.032, 0.638, 15.279], [3.841, 4.795, 5.754], [1.033, 4.197, 7.536], [7.846, 0.888, 6.864], [7.019, 1.278, 9.82], [4.264, 10.382, 10.019], [4.77, 3.497, 5.355], [4.871, 5.617, 13.056], [9.921, 1.023, 9.987], [2.728, 0.488, 12.992], [8.081, 8.376, 6.849], [1.217, 0.791, 8.187], [5.718, 4.666, 12.026], [1.856, 8.238, 7.367], [1.99, 7.445, 15.484], [0.504, 10.488, 9.388], [8.982, 2.022, 6.569], [10.392, 9.069, 8.819], [3.268, 5.33, 12.973], [4.023, 9.243, 11.154], [5.789, 7.795, 10.237], [2.26, 1.358, 7.084], [3.602, 4.779, 7.353], [3.718, 9.927, 8.577], [9.274, 1.29, 11.452], [2.317, 4.683, 5.161], [6.762, 2.883, 10.118], [0.411, 3.54, 11.245], [7.567, 8.204, 8.409], [1.594, 2.268, 5.935], [10.159, 4.002, 5.324], [4.715, 6.122, 5.432], [6.066, 3.047, 6.238], [3.286, 6.671, 10.771], [5.756, 0.325, 9.774], [0.318, 7.854, 7.843], [0.245, 6.421, 8.616], [1.484, 10.278, 10.671], [8.157, 9.908, 6.308], [1.526, 2.39, 11.423], [4.162, 3.597, 8.295], [9.593, 2.825, 11.907], [4.502, 7.716, 11.194], [7.372, 3.883, 5.713], [3.384, 2.216, 7.896], [7.768, 0.681, 8.45], [3.17, 9.232, 7.201], [5.41, 7.195, 6.442], [1.077, 4.931, 11.74], [4.46, 4.108, 9.809], [2.268, 0.954, 11.522], [5.585, 6.609, 7.957], [2.811, 0.039, 6.307], [10.365, 3.992, 9.791], [9.612, 7.793, 6.722], [8.996, 4.578, 7.598], [4.389, 8.449, 6.51], [5.712, 3.369, 7.81], [5.04, 7.182, 12.63], [3.752, 0.561, 24.374], [1.387, 7.555, 19.336], [5.224, 0.562, 22.989], [2.834, 0.555, 20.77], [2.459, 9.318, 24.746], [7.744, 7.56, 22.794], [6.808, 4.176, 19.058], [6.597, 9.314, 21.131], [0.069, 2.484, 19.478], [7.748, 4.061, 22.795], [9.746, 0.609, 19.435], [3.752, 4.061, 24.376], [6.336, 5.814, 23.28], [3.916, 9.317, 20.851], [0.268, 5.715, 19.319], [5.219, 7.562, 22.986], [-0.347, 2.311, 24.797], [-0.348, 9.312, 24.799], [5.714, 2.411, 19.167], [9.184, 6.0, 20.646], [8.04, 4.16, 20.641], [6.624, 2.36, 21.028], [1.398, 5.741, 21.117], [2.499, 0.562, 22.788], [4.9, 9.31, 24.802], [1.344, 9.45, 21.119], [9.004, 4.061, 24.377], [4.206, 7.586, 19.103], [1.086, 5.816, 23.274], [1.366, 2.213, 21.053], [9.471, 4.087, 19.131], [1.507, 4.058, 19.199], [1.089, 2.313, 23.273], [-0.032, 7.565, 22.984], [6.678, 7.617, 19.109], [6.339, 2.311, 23.282], [4.304, 3.902, 19.206], [9.096, 2.411, 20.953], [5.389, 9.319, 19.371], [7.838, 7.526, 20.711], [5.224, 4.062, 22.989], [6.602, 5.812, 21.097], [1.088, 9.314, 23.272], [-0.027, 0.563, 22.983], [-0.35, 5.813, 24.799], [4.897, 5.813, 24.802], [9.114, 9.099, 20.72], [2.857, 4.05, 20.675], [9.002, 7.562, 24.376], [7.75, 0.555, 22.796], [3.939, 5.794, 20.81], [1.787, 10.706, 18.887], [5.522, 1.88, 17.055], [8.086, 0.566, 20.669], [2.497, 4.064, 22.792], [9.007, 0.559, 24.375], [7.71, 5.814, 24.75], [7.713, 2.314, 24.751], [0.133, 9.287, 19.485], [2.457, 5.818, 24.745], [6.86, 0.502, 19.138], [5.218, 5.518, 14.669], [6.337, 9.312, 23.279], [2.492, 7.571, 22.79], [-0.029, 4.064, 22.984], [2.46, 2.315, 24.745], [3.749, 7.564, 24.374], [4.9, 2.311, 24.802], [2.847, 7.533, 20.663], [3.139, 1.687, 17.336], [7.71, 9.311, 24.752], [5.344, 5.811, 19.255], [0.795, 6.445, 14.767], [1.777, 0.923, 17.487], [4.368, 0.878, 19.474], [1.85, 10.326, 16.462], [9.933, 10.402, 14.02], [0.694, 0.663, 14.508], [9.662, 7.432, 18.456], [9.771, 9.494, 17.264], [0.28, 5.368, 17.059], [3.883, 2.287, 21.162], [4.615, 10.047, 17.489], [1.056, 7.885, 16.761], [4.441, 0.882, 16.748], [3.205, 6.454, 15.873], [10.013, 8.043, 17.067], [-0.355, 5.712, 15.74], [2.402, 10.451, 14.641], [4.819, 6.455, 15.886], [10.295, 7.25, 13.152], [2.522, 8.678, 14.612], [9.288, 7.126, 16.025], [0.671, 1.926, 17.502], [5.349, 7.821, 15.72], [9.9, 0.202, 12.472], [9.36, 4.824, 14.905], [5.18, 5.721, 17.168], [10.33, 8.882, 14.065]]}, "run_times": ["melt and quench of 2 cells with the learned potential PET-MAD, 64 runs (171 atoms): 2,592 to 8,457 s each on 4 vCPUs (AMD EPYC, Intel Xeon).", "r²SCAN relaxation, 127 runs (171 atoms): 116 to 1,870 s each on 16 vCPUs (AMD EPYC, Intel Xeon).", "HSE06 single point, 4 runs (171 atoms): 499 to 594 s each on 16 vCPUs (AMD EPYC)."]}